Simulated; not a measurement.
{"formula": "PtSbS4", "space_group": "C2/m", "property": "relaxed structure and formation energy", "method": {"name": "r²SCAN+rVV10", "program": "dft", "known_error": "On layered crystals in our tests, it missed measured formation enthalpies by 0.08 eV per atom and volumes by 1.9% on average. Its competing phases and elements may have used any of our builds. Put on one zero, their energies agreed within 0.13 meV per atom in nine of ten, but about one magnetic run in fifty ended in another state."}, "notes": ["The values with spin–orbit coupling rest on a further run, with no atom moved. All the others leave it out.", "The hull is built from a list of measured and predicted phases of these elements, in the same method. Most of those were relaxed by a learned potential and then loosely by DFT, which in a few left the potential's cell as it was.", "In our tests the cohesive energies of 22 transition metals missed by 0.4 eV per atom on average, and a compound carries its elements' errors in proportion.", "The states at the Fermi level are averaged over about 0.1 eV.", "A label such as S1 counts that element's sites, in the structure's order.", "The formation energy is relative to fcc Pt, rhombohedral Sb and orthorhombic S₈.", "Our list of phases has no other structure of this formula, so none was compared."], "values": {"formation_energy_eV_per_atom": -0.277, "energy_above_hull_meV_per_atom": 77, "cohesive_energy_eV_per_atom": 3.81, "band_gap_eV": 0.0, "states_at_fermi_level_per_eV_per_atom": 0.65, "unenhanced_sommerfeld_coefficient_mJ_per_K2_per_mol_of_atoms": 1.52, "density_g_per_cm3": 5.81, "volume_Å3_per_atom": 21.21, "magnetic_order": "none", "formation_energy_with_spin_orbit_eV_per_atom": -0.275, "band_gap_with_spin_orbit_eV": 0.0, "states_at_fermi_level_with_spin_orbit_per_eV_per_atom": 0.65, "dimensions_of_bonding": 2, "is_polar": false, "nearest_neighbours_Å": {"Pt–S": 2.39, "Sb–S": 2.62}, "neighbours": {"Pt": "6 S (2 at 2.39 and 4 at 2.41 Å) [PtS₆ octahedron, angles 83 to 97°]", "Sb": "6 S at 2.62 Å [SbS₆ octahedron, angles 84 to 96°]", "S1": "1 Pt at 2.39 Å and 2 Sb at 2.62 Å", "S2": "2 Pt at 2.41 Å and 1 Sb at 2.62 Å"}, "shortest_distances_of_other_pairs_Å": {"Pt–Sb": 3.6, "Pt–Pt": 3.6, "Sb–Sb": 3.6}, "lowest_mixture_of_other_formulas": [{"formula": "PtS2", "space_group": "P-3m1", "share_of_atoms": 0.5, "formation_energy_eV_per_atom": -0.444, "structure_is_from": "the Materials Project"}, {"formula": "Sb2S3", "space_group": "Pnma", "share_of_atoms": 0.417, "formation_energy_eV_per_atom": -0.319, "structure_is_from": "the Materials Project"}, {"formula": "S", "share_of_atoms": 0.083}], "energy_above_that_mixture_meV_per_atom": 77}, "structure": {"cell": {"a": 11.545, "b": 3.603, "c": 6.229, "beta": 100.82}, "sites": [["Pt", "2a", 0, 0, 0], ["Sb", "2d", 0, 0.5, 0.5], ["S", "4i", 0.1284, 0, 0.3496], ["S", "4i", 0.3814, 0, 0.0982]], "relaxed_in": "r²SCAN+rVV10", "before_relaxation": {"source": "a calculated one from the Alexandria database", "space_group": "C2/m", "cell": {"a": 12.81, "b": 3.645, "c": 6.278, "beta": 99.52}, "sites": [["Pt", "2a", 0, 0, 0], ["Sb", "2d", 0, 0.5, 0.5], ["S", "4i", 0.1158, 0, 0.344], ["S", "4i", 0.3935, 0, 0.1021]]}}, "notes_on_the_results": {"notes": ["DFT reaches this structure both by itself and after a learned potential has taken the relaxation's first steps. No distortion of lower symmetry was looked for, except any that an order of spins or orbitals brings, so the crystal may be unstable against one.", "Through its 6 S, Pt shares edges with 2 Pt and 4 Sb. Through its 6 S, Sb shares edges with 4 Pt and 2 Sb.", "The strongest bonds, judged by their lengths, form layers, and the shortest contact between those is S–S at 3.54 Å.", "No lower state came from starting with parallel spins. The first, coarse run had moments, which died in the relaxation."]}, "run_times": {"relaxation_and_ground_state": ["The learned potential PET-MAD, first guess at the structure, which DFT may not use (6 atoms): 20 s on 4 vCPUs (AMD EPYC).", "r²SCAN+rVV10 single point, 3 runs (6 atoms): from 11 s (270 k-points, light settings) to 13 s (80 k-points, spin-polarised) on 4 vCPUs (AMD EPYC), summing to 36 s.", "r²SCAN+rVV10 single point, 2 runs (6 atoms, 270 k-points, spin-polarised, light settings): 7 to 8 s each on 16 vCPUs (AMD EPYC).", "r²SCAN+rVV10 relaxation, 5 runs (6 atoms): from 7 s (128 k-points, 6 steps) to 30 s (768 k-points, 6 steps) on 16 vCPUs (AMD EPYC), summing to 85 s.", "r²SCAN+rVV10 single point with band energies (6 atoms, 432 k-points, bands at 482 k-points): 12 s on 16 vCPUs (AMD EPYC).", "r²SCAN+rVV10 single point with density of states (6 atoms, 128 k-points, 1,024-point k-mesh for the density of states): 7 s on 16 vCPUs (AMD EPYC).", "r²SCAN+rVV10+SOC single point with density of states (6 atoms, 128 k-points, 1,024-point k-mesh for the density of states): 18 s on 16 vCPUs (AMD EPYC).", "Together these used 40 vCPU-minutes."]}}